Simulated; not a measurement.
{"formula": "CaAg5Zn7", "space_group": "Imm2", "property": "relaxed structure and formation energy", "method": {"name": "r²SCAN", "program": "dft", "known_error": "On alloys and other crystals with few anions or none in our tests, it missed measured formation enthalpies by 0.05 eV per atom and volumes by 1.5% on average. Its competing phases and elements may have used any of our builds. Put on one zero, their energies agreed within 0.13 meV per atom in nine of ten, but about one magnetic run in fifty ended in another state."}, "notes": ["A learned potential took the relaxation's first steps, and DFT finished it. No distortion of lower symmetry was looked for, except any that an order of spins or orbitals brings, so the crystal may be unstable against one.", "The hull is built from a list of measured and predicted phases of these elements, in the same method. Most of those were relaxed by a learned potential and then loosely by DFT, which in a few left the potential's cell as it was.", "In our tests the cohesive energies of 22 transition metals missed by 0.4 eV per atom on average, and a compound carries its elements' errors in proportion.", "The states at the Fermi level are averaged over about 0.1 eV.", "A label such as Ag1 counts that element's sites, in the structure's order.", "The formation energy is relative to fcc Ca, fcc Ag and hcp Zn.", "Our list of phases has no other structure of this formula, so none was compared."], "values": {"formation_energy_eV_per_atom": -0.077, "energy_above_hull_meV_per_atom": 87, "cohesive_energy_eV_per_atom": 2.13, "band_gap_eV": 0.0, "states_at_fermi_level_per_eV_per_atom": 0.33, "unenhanced_sommerfeld_coefficient_mJ_per_K2_per_mol_of_atoms": 0.79, "density_g_per_cm3": 7.68, "volume_Å3_per_atom": 17.24, "magnetic_order": "none", "dimensions_of_bonding": 3, "is_polar": true, "nearest_neighbours_Å": {"Zn–Zn": 2.56, "Ag–Zn": 2.62, "Ag–Ag": 2.74, "Ca–Zn": 3.15}, "neighbours": {"Ca": "10 Zn at 3.15 to 3.43 Å and 10 Ag (2 at 3.32, 4 at 3.45 and 4 at 3.50 Å)", "Ag1": "4 Ag at 2.77 Å, 6 Zn (2 at 2.78, 2 at 2.84 and 2 at 3.05 Å) and 2 Ca at 3.32 Å", "Ag2": "7 Zn at 2.62 to 2.90 Å, 3 Ag (1 at 2.74, 1 at 2.77 and 1 at 2.78 Å) and 2 Ca at 3.45 and 3.50 Å [icosahedron]", "Zn1": "5 Zn (1 at 2.56, 2 at 2.80 and 2 at 3.13 Å), 4 Ag at 2.75 Å and 1 Ca at 3.24 Å", "Zn2": "7 Zn (1 at 2.56, 2 at 2.81 and 4 at 3.29 Å), 6 Ag (4 at 2.90 and 2 at 3.05 Å) and 1 Ca at 3.15 Å", "Zn3": "4 Ag at 2.62 Å, 6 Zn (2 at 2.68, 2 at 3.09 and 2 at 3.13 Å) and 2 Ca at 3.28 Å", "Zn4": "5 Ag (4 at 2.64 and 1 at 2.78 Å), 5 Zn at 2.68 to 3.01 Å and 2 Ca at 3.43 Å [distorted icosahedron]", "Zn5": "8 Zn (1 at 2.60 and 7 at 3.01 to 3.33 Å), 5 Ag (2 at 2.80, 2 at 2.81 and 1 at 2.84 Å) and 1 Ca at 3.24 Å"}, "lowest_mixture_of_other_formulas": [{"formula": "CaAg6Zn6", "space_group": "Immm", "share_of_atoms": 0.83, "formation_energy_eV_per_atom": -0.157, "structure_is_from": "OQMD"}, {"formula": "Ca4Zn51", "space_group": "R-3", "share_of_atoms": 0.16, "formation_energy_eV_per_atom": -0.196, "structure_is_from": "the Materials Project"}, {"formula": "CaAgZn5", "space_group": "Pnma", "share_of_atoms": 0.01, "formation_energy_eV_per_atom": -0.245, "structure_is_by_analogy": true}], "energy_above_that_mixture_meV_per_atom": 87}, "structure": {"cell": {"a": 5.517, "b": 9.085, "c": 8.945}, "sites": [["Ca", "2a", 0, 0, 0], ["Ag", "2b", 0, 0.5, 0.293], ["Ag", "8e", 0.2483, 0.2607, 0.7557], ["Zn", "2a", 0, 0, 0.362], ["Zn", "2a", 0, 0, 0.6479], ["Zn", "2b", 0, 0.5, 0.6976], ["Zn", "4d", 0, 0.2748, 0.5035], ["Zn", "4d", 0, 0.3569, 0.0105]], "relaxed_in": "r²SCAN", "before_relaxation": {"source": "a guess, made by putting other elements into a known structure and scaling its cell", "space_group": "Imm2", "cell": {"a": 5.292, "b": 9.394, "c": 9.347}, "sites": [["Ca", "2a", 0, 0, 0], ["Ag", "2b", 0, 0.5, 0.2884], ["Ag", "8e", 0.2499, 0.249, 0.7567], ["Zn", "2a", 0, 0, 0.3543], ["Zn", "2a", 0, 0, 0.6553], ["Zn", "2b", 0, 0.5, 0.7263], ["Zn", "4d", 0, 0.2893, 0.5049], ["Zn", "4d", 0, 0.3495, 0.0107]]}}, "notes_on_the_results": {"notes": ["No lower state came from starting with parallel spins."]}, "run_times": {"relaxation_and_ground_state": ["The learned potential PET-MAD, first guess at the structure, which DFT may not use (13 atoms): 18 s on 4 vCPUs (AMD EPYC).", "r²SCAN single point, 4 runs (13 atoms): from 20 s (45 k-points, spin-polarised) to 38 s (160 k-points, spin-polarised, light settings) on 4 vCPUs (AMD EPYC), summing to 1.9 min.", "r²SCAN single point (13 atoms, 384 k-points): 13 s on 16 vCPUs (AMD EPYC).", "r²SCAN relaxation, 2 runs (13 atoms): 20 s (180 k-points, 6 steps) and 21 s (384 k-points, 4 steps) on 16 vCPUs (AMD EPYC).", "r²SCAN single point with band energies (13 atoms, 180 k-points, bands at 195 k-points): 34 s on 16 vCPUs (AMD EPYC).", "Together these used 32 vCPU-minutes."]}}